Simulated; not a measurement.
{"title": "Ligand's removal by a hydrogen atom, on α-cristobalite SiO₂(101) with 4.9 single silanols per nm²: first SbCl₃ binds at O–H and loses Cl as HCl; and in this step an H atom takes the grafted group's Cl, as HCl", "sort": "ligand's removal by a hydrogen atom", "process": "Steps of this sort occur in a plasma's half-cycle of atomic layer deposition. These molecules and this surface are one of many combinations that were calculated for comparison, and need not be a working process.", "equation": "O–SbCl₂* + H → O–SbCl* + HCl", "notation": "A star marks what is bound to the surface. The atoms before a grafted atom count the surface's hydrogens that its ligands have taken, and it may be bonded to more.", "surface": "α-cristobalite SiO₂(101) with 4.9 single silanols per nm², carrying the product of O–H* + SbCl₃ → O–SbCl₂* + HCl. Its Sb atom is bonded to one O of the face's own", "molecules": ["SbCl₃, antimony trichloride", "H, hydrogen atom", "HCl, hydrogen chloride"], "series": [{"series": "on α-cristobalite SiO₂(101) with 4.9 single silanols per nm²: first MCl₃ binds at O–H and loses Cl as HCl; and in this step an H atom takes the grafted group's Cl, as HCl", "what_changes": "the central atom M", "here": "Sb"}, {"series": "on α-cristobalite SiO₂(101) with 4.9 single silanols per nm²: first SbL₃ binds at O–H and loses L as HL; and in this step an H atom takes the grafted group's L, as HL", "what_changes": "the ligand L", "here": "Cl"}], "method": {"slab": "The slab was cut from the bulk crystal, with two sheets of tetrahedra. Its lowest layers are held at the bulk's places, and their cut bonds are capped with H. Its top was annealed with the learned potential PET-MAD-S 1.6, and r²SCAN+rVV10 then chose among several forms. The cell has r²SCAN+rVV10's own lattice constants. For this record DFT relaxed all but the 40 held atoms of the slab's 114 (Si₃₂SbH₁₅O₆₄Cl₂), in a periodic cell of 12.86 by 12.86 Å at 99° (1.63 nm²) that is 25 Å high.", "dft": "Plane-wave PAW DFT in our DFT code, with a cutoff of 540 eV (around which the plane waves fade out), the Γ point alone, Gaussian smearing of 0.01 eV and a dipole correction. Each gas is one molecule in a box, at the same cutoff. Structures were converged on r²SCAN+rVV10's own forces, to 0.03 eV/Å unless a doubt says otherwise, by our optimiser, in which a learned potential only chooses the next point. Each energy is then a single point with a search for lower electronic states, magnetic ones included. The values in HSE06-D3(BJ), rev-vdW-DF2, RPBE and ωB97M-V are such single points on r²SCAN+rVV10's structures, and not those methods' own minima or saddles. RPBE has no dispersion term, so can put a state that dispersion binds, as it does a large adsorbed molecule, far too high.", "search": "The radical was set down by rule at the 2 most open sites, and the path was sought in DFT from there, with no wider search. Each saddle has a negative curvature in DFT, and was followed down on both sides. Another path, or another reaction altogether, may exist.", "clusters": "A value “on a cluster” is the slab's in ωB97M-V, plus the named method's less ωB97M-V's on H2Cl2OSb, which is cut from each structure around the reacting atoms, with H on its 1 cut bonds. A gas is its own cluster. Those runs are our DFT code's, all-electron and scalar-relativistic, with the functionals in x2c-TZVPPall with added diffuse functions, and with no counterpoise correction. CCSD(T) is on restricted Hartree–Fock orbitals, with a frozen core and frozen natural orbitals, in x2c-TZVPPall, and MP2 adds the step to x2c-QZVPPall with diffuse functions, without extrapolating. Whatever the cluster leaves out, such as most of a molecule's binding by dispersion, stays the hybrid's. As a test of the cut, the change from r²SCAN+rVV10 to ωB97M-V in the reaction energy differs by 0.02 eV between cluster and slab, or 4% of that value.", "zero_point_terms": "They are harmonic, from the vibrations of 5 atoms at and around the reacting bonds, with all the others held. Each is for r²SCAN+rVV10's own states, and needn't suit a method whose value is between others."}, "known_errors": ["This sort of step hasn't been checked against measurements. Where 17 of our saddles' energies from the gas were set against experiments, mostly for small molecules on silicon and metals, r²SCAN+rVV10 was off by 0.38 eV on average (70% of their mean size), and too low in 16. On the same structures the error was 0.30 eV (55%) in rev-vdW-DF2, 0.28 eV (51%) in RPBE.", "On our structures, mostly of non-metals, VASP's single points repeated 133 of r²SCAN+rVV10's barriers to 0.008 eV on average (1% of their mean size), and 159 reaction energies to 0.012 eV (1%). A finer k-mesh moved such values by under 0.01 eV on average (under 1%), and by 0.17 eV at most.", "Energies are electronic ones, extrapolated to no smearing, with no zero-point, thermal or entropy terms and no spin–orbit coupling. They hold for this slab and coverage, and the slab's size wasn't varied for this case."], "reacting_bonds": {"site_and_mechanism": "at the ligand's Cl", "bonds_to_form": ["H115–Cl114"], "bonds_free_to_break_or_stay": ["Sb112–Cl114"]}, "outcome": "One saddle was found on the path. The path's largest rise is from the path's end to the products apart.", "values": [{"quantity": "barrier", "definition": "The energy of the saddle less that of the path's start. That minimum lies above the reactants apart in ωB97M-V, so there the rise from the gas is larger.", "eV": {"r²SCAN+rVV10": 0.06, "CCSD(T) on a cluster": 0.27, "HSE06-D3(BJ)": 0.15, "rev-vdW-DF2": -0.03, "RPBE": 0.03, "ωB97M-V": 0.25}, "agreement": "The slab's 4 methods with dispersion lie on both sides of zero, and span 0.28 eV.", "zero_point_term_to_add_eV": {"r²SCAN+rVV10": 0.01}}, {"quantity": "saddle's energy from the gas", "definition": "The energy of the saddle less that of the reactants apart. It's negative where the saddle lies below the gas's level.", "eV": {"r²SCAN+rVV10": -0.04, "CCSD(T) on a cluster": 0.28, "HSE06-D3(BJ)": 0.11, "rev-vdW-DF2": -0.13, "RPBE": 0.1, "ωB97M-V": 0.29}, "agreement": "The slab's 4 methods with dispersion disagree on the sign, and span 0.42 eV. RPBE, without dispersion, has the opposite sign to r²SCAN+rVV10. CCSD(T) on a cluster has the opposite sign to r²SCAN+rVV10.", "zero_point_term_to_add_eV": {"r²SCAN+rVV10": 0.04}}, {"quantity": "reverse barrier", "definition": "The energy of the saddle less that of the path's end.", "eV": {"r²SCAN+rVV10": 1.0, "CCSD(T) on a cluster": 1.39, "HSE06-D3(BJ)": 1.18, "rev-vdW-DF2": 1.0, "RPBE": 1.09, "ωB97M-V": 1.41}, "agreement": "The slab's 4 methods with dispersion span 0.41 eV, or 41% of r²SCAN+rVV10's value.", "zero_point_term_to_add_eV": {"r²SCAN+rVV10": -0.16}}, {"quantity": "largest rise", "definition": "Each method's own largest rise from one state to a later one, between the reactants and the products, among the states that it calculated. In r²SCAN+rVV10 it's from the path's end to the products apart.", "eV": {"r²SCAN+rVV10": 0.4, "CCSD(T) on a cluster": 0.36, "HSE06-D3(BJ)": 0.42, "rev-vdW-DF2": 0.38, "RPBE": 0.1, "ωB97M-V": 0.36}, "agreement": "The slab's 4 methods with dispersion span 0.06 eV, or 15% of r²SCAN+rVV10's value.", "zero_point_term_to_add_eV": {"r²SCAN+rVV10": -0.05}}, {"quantity": "adsorption energy", "definition": "The energy of the path's start less that of the reactants apart. It's negative where the gas binds, before it reacts. That state is only where the aimed path led, and no other place was searched.", "eV": {"r²SCAN+rVV10": -0.1, "CCSD(T) on a cluster": 0.01, "HSE06-D3(BJ)": -0.03, "rev-vdW-DF2": -0.1, "RPBE": 0.08, "ωB97M-V": 0.04}, "agreement": "The slab's 4 methods with dispersion disagree on the sign, and span 0.14 eV. RPBE, without dispersion, has the opposite sign to r²SCAN+rVV10.", "zero_point_term_to_add_eV": {"r²SCAN+rVV10": 0.03}}, {"quantity": "reaction energy", "definition": "The energy of the products apart less that of the reactants apart. It's negative where the step releases energy. The surface after was relaxed from this path's end, and may not be in its lowest form.", "eV": {"r²SCAN+rVV10": -0.63, "CCSD(T) on a cluster": -0.75, "HSE06-D3(BJ)": -0.65, "rev-vdW-DF2": -0.75, "RPBE": -0.9, "ωB97M-V": -0.75}, "agreement": "The slab's 4 methods with dispersion agree on the sign, and span 0.12 eV, or 19% of r²SCAN+rVV10's value. RPBE, without dispersion, has the same sign as r²SCAN+rVV10.", "zero_point_term_to_add_eV": {"r²SCAN+rVV10": 0.15}}, {"quantity": "reaction energy to the lowest product found", "definition": "The same equation's energy, to the lowest product of a separate search over sites and conformers, which was built by rule and relaxed by DFT. No path to that product was calculated. This case's series take this value. Its route or site, before it relaxed: at the ligand's Cl. In it Sb112 is bonded to O98 and Cl114.", "eV": {"r²SCAN+rVV10": -0.78, "HSE06-D3(BJ)": -0.79, "rev-vdW-DF2": -0.9, "RPBE": -1.04, "ωB97M-V": -0.9}, "agreement": "The slab's 4 methods with dispersion agree on the sign, and span 0.12 eV, or 15% of r²SCAN+rVV10's value. RPBE, without dispersion, has the same sign as r²SCAN+rVV10."}, {"quantity": "reaction energy before anything leaves", "definition": "The energy of the path's end less that of the reactants apart.", "eV": {"r²SCAN+rVV10": -1.03, "CCSD(T) on a cluster": -1.11, "HSE06-D3(BJ)": -1.07, "rev-vdW-DF2": -1.13, "RPBE": -0.99, "ωB97M-V": -1.12}, "agreement": "The slab's 4 methods with dispersion agree on the sign, and span 0.10 eV, or 10% of r²SCAN+rVV10's value. RPBE, without dispersion, has the same sign as r²SCAN+rVV10.", "zero_point_term_to_add_eV": {"r²SCAN+rVV10": 0.2}}, {"quantity": "desorption energy of what leaves", "definition": "The energy of the products apart less that of the path's end. It includes the surface's relaxation afterwards, and no barrier to it was searched for.", "eV": {"r²SCAN+rVV10": 0.4, "CCSD(T) on a cluster": 0.36, "HSE06-D3(BJ)": 0.42, "rev-vdW-DF2": 0.38, "RPBE": 0.08, "ωB97M-V": 0.36}, "agreement": "The slab's 4 methods with dispersion agree on the sign, and span 0.06 eV, or 15% of r²SCAN+rVV10's value. RPBE, without dispersion, has the same sign as r²SCAN+rVV10.", "zero_point_term_to_add_eV": {"r²SCAN+rVV10": -0.05}}], "rate_constants": {"about": "log₁₀ of rates in s⁻¹ over one saddle at one site, by harmonic transition-state theory. Each takes its method's energies, and r²SCAN+rVV10's quantum vibrations of the atoms that the zero-point terms cover, with those under 50 cm⁻¹ raised to that. The spread is that of the methods with dispersion. It isn't the whole error, since tunnelling, other paths, anharmonic motion and the other atoms' entropy are left out. None is given where a barrier is too low for the theory, or from a molecule that the method binds by under 3kT. They haven't been checked against measurements, and aren't rates of growth or etching.", "tables": [{"of": "From the gas over the saddle. It's for a free site and an ideal gas at 1 Torr, and holds while adsorbed molecules mostly desorb again. None is given where they would mostly fill the site.", "rates": [{"celsius": 100, "log10_per_second": {"r²SCAN+rVV10": 5.4, "CCSD(T) on a cluster": 1.2, "HSE06-D3(BJ)": 3.4, "rev-vdW-DF2": null, "RPBE": 3.6, "ωB97M-V": 1.0}}, {"celsius": 200, "log10_per_second": {"r²SCAN+rVV10": 5.4, "CCSD(T) on a cluster": 2.1, "HSE06-D3(BJ)": 3.8, "rev-vdW-DF2": null, "RPBE": 3.9, "ωB97M-V": 1.9}}, {"celsius": 300, "log10_per_second": {"r²SCAN+rVV10": 5.4, "CCSD(T) on a cluster": 2.7, "HSE06-D3(BJ)": 4.1, "rev-vdW-DF2": null, "RPBE": 4.2, "ωB97M-V": 2.5}}, {"celsius": 400, "log10_per_second": {"r²SCAN+rVV10": 5.4, "CCSD(T) on a cluster": 3.1, "HSE06-D3(BJ)": 4.3, "rev-vdW-DF2": null, "RPBE": 4.4, "ωB97M-V": 2.9}}]}, {"of": "Backwards from the path's end over the saddle. The molecule can desorb instead, so this doesn't rank gases by how readily they react.", "rates": [{"celsius": 100, "log10_per_second": {"r²SCAN+rVV10": 0.9, "CCSD(T) on a cluster": -4.3, "HSE06-D3(BJ)": -1.5, "rev-vdW-DF2": 0.9, "RPBE": null, "ωB97M-V": -4.6}, "spread_in_decades": 5.5}, {"celsius": 200, "log10_per_second": {"r²SCAN+rVV10": 3.4, "CCSD(T) on a cluster": -0.7, "HSE06-D3(BJ)": 1.5, "rev-vdW-DF2": 3.4, "RPBE": null, "ωB97M-V": -0.9}, "spread_in_decades": 4.3}, {"celsius": 300, "log10_per_second": {"r²SCAN+rVV10": 5.1, "CCSD(T) on a cluster": 1.7, "HSE06-D3(BJ)": 3.4, "rev-vdW-DF2": 5.1, "RPBE": null, "ωB97M-V": 1.4}, "spread_in_decades": 3.7}, {"celsius": 400, "log10_per_second": {"r²SCAN+rVV10": 6.2, "CCSD(T) on a cluster": 3.3, "HSE06-D3(BJ)": 4.8, "rev-vdW-DF2": 6.2, "RPBE": null, "ωB97M-V": 3.1}, "spread_in_decades": 3.1}]}]}, "states": {"about": "All of these are r²SCAN+rVV10's, unless a key names another method. An atom's number is its place in the cell, and a bonded neighbour is any atom within about 1.3 times the sum of the covalent radii, which at a saddle can be a mere contact. Energies count from the surface before the step, with any arriving gas far away. An imaginary wavenumber is from DFT's curvature along a direction that the optimiser's model gave, so its size is a lower limit. Stiff vibrations are the harmonic ones above 1300 cm⁻¹, of the atoms around the reacting bonds alone. Atoms' moments are Hirshfeld's. A slab's gap and edges are those of the whole thin slab at its k-points, surface states and underside included, so they aren't the material's own. Where a molecule has no bound empty level, its LUMO is a state of its box. The dipole is the whole cell's, and is positive where its positive end is on top.", "in_order": [{"state": "the surface before the step", "is": "a minimum", "lengths_Å": {"Sb112–Cl114": 2.41}, "bonded_neighbours_Å": {"Sb112": "O98 1.93, Cl113 2.36, Cl114 2.41", "Cl114": "Sb112 2.41"}, "bader_charges_e": {"Sb112": 1.85, "Cl114": -0.6}, "gap_eV": {"r²SCAN+rVV10": 5.23, "HSE06-D3(BJ)": 5.95}, "band_edges_from_the_vacuum_eV": {"r²SCAN+rVV10": {"highest_filled": -7.59, "lowest_empty": -2.35}, "HSE06-D3(BJ)": {"highest_filled": -8.07, "lowest_empty": -2.12}}, "dipole_e_Å": -0.2}, {"state": "the arriving gas", "is": "an atom of H", "bonded_neighbours_Å": {"H115": "none"}, "bader_charges_e": {"H115": 0.0}, "moments_muB": {"molecule": 1.0, "H115": 1.0}}, {"state": "the path's start", "is": "a minimum", "energy_eV": -0.1, "lengths_Å": {"H115–Cl114": 2.84, "Sb112–Cl114": 2.41}, "bonded_neighbours_Å": {"Sb112": "O98 1.94, Cl113 2.36, Cl114 2.41", "Cl114": "Sb112 2.41", "H115": "none"}, "bader_charges_e": {"Sb112": 1.85, "Cl114": -0.6, "H115": 0.01}, "moments_muB": {"cell": 1.0, "H115": 0.84}, "gap_eV": {"r²SCAN+rVV10": 3.95, "HSE06-D3(BJ)": 5.34}, "dipole_e_Å": -0.22}, {"state": "the saddle", "is": "a saddle", "energy_eV": -0.04, "lengths_Å": {"H115–Cl114": 1.79, "Sb112–Cl114": 2.52}, "angles_deg": {"Sb112–Cl114–H115": 162}, "imaginary_wavenumber_per_cm": 415, "bonded_neighbours_Å": {"Sb112": "O98 1.93, Cl113 2.35, Cl114 2.52", "Cl114": "Sb112 2.52", "H115": "none"}, "bader_charges_e": {"Sb112": 1.77, "Cl114": -0.51, "H115": -0.01}, "moments_muB": {"cell": 1.0, "H115": 0.54, "Sb112": 0.19, "Cl114": 0.13}, "gap_eV": {"r²SCAN+rVV10": 2.26, "HSE06-D3(BJ)": 2.69}, "dipole_e_Å": -0.19}, {"state": "the path's end", "is": "a minimum", "energy_eV": -1.03, "lengths_Å": {"H115–Cl114": 1.3, "Sb112–Cl114": 4.5}, "stiff_vibrations_per_cm": [2669], "bonded_neighbours_Å": {"Sb112": "O98 1.96, Cl113 2.37", "Cl114": "H115 1.30", "H115": "Cl114 1.30"}, "bader_charges_e": {"Sb112": 1.27, "Cl114": -0.37, "H115": 0.37}, "moments_muB": {"cell": 1.0, "Sb112": 0.8}, "gap_eV": {"r²SCAN+rVV10": 1.77, "HSE06-D3(BJ)": 2.33}, "dipole_e_Å": -0.09}, {"state": "the surface after the step", "is": "a minimum", "bonded_neighbours_Å": {"Sb112": "O98 1.96, Cl113 2.37"}, "bader_charges_e": {"Sb112": 1.26}, "moments_muB": {"cell": 1.0, "Sb112": 0.8}, "gap_eV": {"r²SCAN+rVV10": 1.77, "HSE06-D3(BJ)": 2.32}, "band_edges_from_the_vacuum_eV": {"r²SCAN+rVV10": {"highest_filled": -4.98, "lowest_empty": -3.21}, "HSE06-D3(BJ)": {"highest_filled": -5.38, "lowest_empty": -3.05}}, "dipole_e_Å": 0.08}, {"state": "the leaving gas", "is": "a molecule of HCl", "lengths_Å": {"H115–Cl114": 1.28}, "stiff_vibrations_per_cm": [2970], "bonded_neighbours_Å": {"Cl114": "H115 1.28", "H115": "Cl114 1.28"}, "bader_charges_e": {"Cl114": -0.29, "H115": 0.29}, "homo_lumo_gap_eV": {"r²SCAN+rVV10": 7.77, "HSE06-D3(BJ)": 8.29}}]}, "structures": {"about": "Positions in Å of the reacting groups and the atoms that hold them, with the vacuum along +z. The slab is periodic in its plane, so two bonded atoms may be printed a cell apart. The minima and saddles are r²SCAN+rVV10's.", "the path's start": "O98 1.26 11.38 13.76; Sb112 2.06 12.15 15.35; Cl113 2.37 10.06 16.39; Cl114 -0.12 12.59 16.26; H115 -2.65 11.86 15.19", "the saddle": "O98 1.31 11.38 13.75; Sb112 2.06 12.13 15.36; Cl113 2.32 10.04 16.41; Cl114 -0.30 12.61 16.13; H115 -2.07 12.86 16.12", "the path's end": "O98 1.09 11.34 13.79; Sb112 1.91 11.95 15.46; Cl113 2.78 9.81 16.01; Cl114 -2.58 11.63 15.64; H115 -2.67 10.93 14.55"}, "run_times": ["search for the lowest product with the learned potential PET-MAD and D3(BJ), 2 runs (115 to 116 atoms): 314 to 413 s each on 16 vCPUs (AMD EPYC).", "first guesses at the step's saddles with the learned potential PET-MAD and D3(BJ) (116 atoms): 324 s on 16 vCPUs (Intel Xeon).", "relaxations with a learned potential, and not DFT (114 atoms): 40 s on one shared H100.", "checks of the proposed structures with the learned potential PET-MAD and D3(BJ) (116 atoms): 36 s on 8 vCPUs (AMD EPYC).", "r²SCAN+rVV10 relaxation in our DFT code, with the learned potential PET-MAD choosing the steps, 9 runs (112 to 114 atoms): 32 to 156 s each on 16 vCPUs (AMD EPYC, Intel Xeon).", "r²SCAN+rVV10 single point in our DFT code, with a search for lower electronic states, 12 runs (112 to 115 atoms): 43 to 247 s each on 16 vCPUs (AMD EPYC, AMD EPYC 9755, Intel Xeon, Intel Xeon 6975P-C).", "r²SCAN+rVV10 relaxation of a molecule in our DFT code, with the learned potential PET-MAD choosing the steps, 3 runs (1 to 4 atoms): 20 to 45 s each on 8 vCPUs (AMD EPYC, Intel Xeon).", "r²SCAN+rVV10 single point of a molecule in our DFT code, with a search for lower electronic states, 3 runs (1 to 4 atoms): 26 to 29 s each on 8 vCPUs (AMD EPYC, AMD EPYC 9755, Intel Xeon).", "r²SCAN+rVV10 search for saddles and their ends in our DFT code, with the learned potential PET-MAD choosing the steps (115 atoms): 2,176 s on 16 vCPUs (Intel Xeon).", "rev-vdW-DF2 single point in our DFT code, with a search for lower electronic states, 2 runs (113 to 114 atoms): 106 to 146 s each on 16 vCPUs (Intel Xeon).", "RPBE single point in our DFT code, with a search for lower electronic states, 2 runs (113 to 114 atoms): 31 to 77 s each on 16 vCPUs (Intel Xeon).", "HSE06-D3(BJ) single point in our DFT code, with a search for lower electronic states (113 atoms): 275 s on 16 vCPUs (Intel Xeon 6975P-C).", "ωB97M-V single point in our DFT code, with a search for lower electronic states (113 atoms): 833 s on 16 vCPUs (AMD EPYC 9755).", "rev-vdW-DF2 single point of a molecule in our DFT code, with a search for lower electronic states, 2 runs (1 to 2 atoms): 14 to 17 s each on 8 vCPUs (AMD EPYC, AMD EPYC 9755).", "RPBE single point of a molecule in our DFT code, with a search for lower electronic states, 2 runs (1 to 2 atoms): 7 to 10 s each on 8 vCPUs (AMD EPYC, AMD EPYC 9755).", "HSE06-D3(BJ) single point of a molecule in our DFT code, with a search for lower electronic states, 2 runs (1 to 2 atoms): 9 to 19 s each on 8 vCPUs (AMD EPYC, Intel Xeon).", "ωB97M-V single point of a molecule in our DFT code, with a search for lower electronic states, 2 runs (1 to 2 atoms): 31 to 45 s each on 8 vCPUs (AMD EPYC, Intel Xeon).", "HSE06-D3(BJ) single point in our DFT code, with a search for lower electronic states (114 atoms): 19 s on one H100.", "ωB97M-V single point in our DFT code, with a search for lower electronic states (114 atoms): 30 s on one H100.", "rev-vdW-DF2 single points on 4 structures in our DFT code, with a search for lower electronic states (115 atoms): 446 s on 16 vCPUs (Intel Xeon).", "RPBE single points on 4 structures in our DFT code, with a search for lower electronic states (115 atoms): 323 s on 16 vCPUs (Intel Xeon).", "HSE06-D3(BJ) single points on 4 structures in our DFT code, with a search for lower electronic states (115 atoms): 930 s on 16 vCPUs (Intel Xeon).", "ωB97M-V single points on 4 structures in our DFT code, with a search for lower electronic states (115 atoms): 7,355 s on 16 vCPUs (Intel Xeon).", "r²SCAN+rVV10 force constants by finite differences in our DFT code, 5 runs (113 to 115 atoms): 190 to 1,132 s each on 16 vCPUs (AMD EPYC, Intel Xeon, Intel Xeon 6975P-C).", "r²SCAN+rVV10 force constants by finite differences in our DFT code, 2 runs (1 to 2 atoms): 34 to 38 s each on 8 vCPUs (AMD EPYC, AMD EPYC 9755).", "single points of a molecule or a capped cluster in HSE06-D3(BJ), ωB97M-V, r²SCAN+rVV10, in a triple-zeta basis, in our DFT code, 7 runs (1 to 6 atoms): 3 to 22 s each on 8 vCPUs (AMD EPYC, Intel Xeon).", "CCSD(T) of a molecule or a capped cluster in a triple-zeta basis, with MP2 in a quadruple-zeta one, in our DFT code, 7 runs (1 to 6 atoms): 2 to 126 s each on 8 vCPUs (AMD EPYC, Intel Xeon)."]}